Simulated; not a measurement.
{"material": "amorphous Ga₀.₆Be₀.₄O₀.₇₉N₀.₃₄ on GaN", "family": "amorphous insulators on GaN and silicon carbide", "design": {"channel": "GaN", "host": "Ga", "guest": "Be", "share": 0.4, "nitrogen": 0.3}, "what": "one periodic stack of amorphous Ga₀.₆Be₀.₄O₀.₇₉N₀.₃₄ and GaN(0001), with two interfaces", "formula": "Be28Ga162H18N146O61", "method": "Quenched from the melt with the learned potential PET-MAD, and partly relaxed in r²SCAN with the channel's inner planes held. The barriers use this stack's line-up, HSE06 edges for the channel, and dielectric-dependent PBE0 edges for the vibrating glass. The channel is two mirrored halves, whose backs are capped with hydrogen and face each other across a gap.", "check_against_measurements": {"summary": "Barriers for holes were compared with 18 photoemission values from three groups, mostly of simple oxides on GaN. A change of insulator within one group's values was 0.63 eV off, against 1.03 eV for predicting no change, but among the metal oxides alone it was hardly better than predicting no change. Barriers for electrons failed the same check (1.6 eV off, no better than no change), and oxynitrides, the interface's own dipole and the other properties are unchecked.", "properties": {"barrier for holes": {"bar": "missed, with an error in a change of 0.63 eV, where 0.5 was allowed and predicting no change gives 1.03", "least_change_taken_as_resolved": "0.65 eV"}}, "failed": {"barrier for electrons": "an error in a change of 1.63 eV, against a bar of 0.50 and 1.60 for predicting no change"}}, "known_limit": "Against 12 measured cases on GaN and SiC, ten of this method's conduction edges were within about 0.8 eV, as often high as low. MgO's was about 3 eV too low, and that of an oxide of Al and Ti 1.5 eV too high. So a change in the barrier for electrons between insulators was no better than predicting none.", "caveats": ["By our own rule, a cell is partly crystallised if its cations' strongest Bragg peak is over half a perfect crystal's. Glassy ones have 0.15 to 0.4 of it, and some lie between.", "The hybrid's gaps of these glasses can miss those of real films by about 2 eV either way. Silica's is 9.9 eV against a measured 8.9 (Afanas'ev and Stesmans, 2000), and MgO's barriers on GaN are 2.3 eV for holes and 0.1 for electrons, against a measured 1.2 and 2.8 (Supardan and colleagues, 2019)."], "against_photoemission": "This very pair wasn't compared. In the check's Ga₂O₃ on GaN, the insulator's conduction edge over the channel's valence edge is 0.38 eV below one group's measured value, and the barrier for holes is within 0.1 eV of one group's measured value. Nitrogen moves the valence edge, and this design may miss by another amount.", "quench_ps": 14.1, "partly_crystallised": false, "strongest_bragg_peak_of_the_cations": 0.154, "barriers_ev": {"electrons": 0.709, "holes": 0.569}, "r2scan_gap_at_one_k_point_ev": 0.924, "largest_force_left_ev_angstrom": 0.016, "structure_from_learned_potential": {"lattice_angstrom": [[9.567, 5.524, 0.0], [-9.567, 5.524, 0.0], [0.0, 0.0, 47.67]], "sites_fractional": [["Ga", 0.0029, 0.5015, 0.589], ["Ga", 0.1682, 0.8342, 0.5906], ["Ga", 0.0031, 0.0016, 0.5887], ["Ga", 0.1717, 0.3313, 0.5881], ["Ga", 0.3378, 0.6709, 0.588], ["Ga", 0.347, 0.1693, 0.5895], ["Ga", 0.5014, 0.4993, 0.586], ["Ga", 0.6662, 0.8327, 0.5841], ["Ga", 0.504, 0.0024, 0.5868], ["Ga", 0.6723, 0.3391, 0.5859], ["Ga", 0.8342, 0.6663, 0.5882], ["Ga", 0.8314, 0.1642, 0.5885], ["N", 0.1694, 0.667, 0.5761], ["N", 0.335, 0.999, 0.5752], ["N", 0.1735, 0.1645, 0.5758], ["N", 0.3331, 0.5017, 0.575], ["N", 0.5001, 0.8345, 0.5735], ["N", 0.5044, 0.3362, 0.5736], ["N", 0.6682, 0.6651, 0.574], ["N", 0.8367, 0.0007, 0.5743], ["N", 0.6688, 0.1689, 0.5741], ["N", 0.8417, 0.5064, 0.5741], ["N", 0.0014, 0.8345, 0.5759], ["N", 0.0035, 0.3335, 0.5761], ["Ga", 0.1667, 0.6669, 0.5346], ["Ga", 0.3329, 0.9997, 0.5344], ["Ga", 0.1678, 0.1659, 0.5345], ["Ga", 0.3327, 0.5002, 0.5338], ["Ga", 0.4991, 0.8334, 0.533], ["Ga", 0.4999, 0.3328, 0.5333], ["Ga", 0.6673, 0.6659, 0.5332], ["Ga", 0.8348, 0.0011, 0.5336], ["Ga", 0.667, 0.1667, 0.5335], ["Ga", 0.835, 0.5014, 0.5336], ["Ga", 0.0006, 0.8336, 0.5346], ["Ga", 0.0006, 0.3337, 0.5346], ["N", 0.0, 0.5, 0.5207], ["N", 0.1667, 0.8333, 0.5207], ["N", 0.0, 0.0, 0.5207], ["N", 0.1667, 0.3333, 0.5207], ["N", 0.3333, 0.6667, 0.5207], ["N", 0.3333, 0.1667, 0.5207], ["N", 0.5, 0.5, 0.5207], ["N", 0.6667, 0.8333, 0.5207], ["N", 0.5, 0.0, 0.5207], ["N", 0.6667, 0.3333, 0.5207], ["N", 0.8333, 0.6667, 0.5207], ["N", 0.8333, 0.1667, 0.5207], ["Ga", 0.0, 0.5, 0.4796], ["Ga", 0.1667, 0.8333, 0.4796], ["Ga", 0.0, 0.0, 0.4796], ["Ga", 0.1667, 0.3333, 0.4796], ["Ga", 0.3333, 0.6667, 0.4796], ["Ga", 0.3333, 0.1667, 0.4796], ["Ga", 0.5, 0.5, 0.4796], ["Ga", 0.6667, 0.8333, 0.4796], ["Ga", 0.5, 0.0, 0.4796], ["Ga", 0.6667, 0.3333, 0.4796], ["Ga", 0.8333, 0.6667, 0.4796], ["Ga", 0.8333, 0.1667, 0.4796], ["N", 0.1667, 0.6667, 0.4662], ["N", 0.3333, 1.0, 0.4662], ["N", 0.1667, 0.1667, 0.4662], ["N", 0.3333, 0.5, 0.4662], ["N", 0.5, 0.8333, 0.4662], ["N", 0.5, 0.3333, 0.4662], ["N", 0.6667, 0.6667, 0.4662], ["N", 0.8333, 1.0, 0.4662], ["N", 0.6667, 0.1667, 0.4662], ["N", 0.8333, 0.5, 0.4662], ["N", 0.0, 0.8333, 0.4662], ["N", 1.0, 0.3333, 0.4662], ["Ga", 0.1667, 0.6667, 0.4251], ["Ga", 0.3333, 1.0, 0.4251], ["Ga", 0.1667, 0.1667, 0.4251], ["Ga", 0.3333, 0.5, 0.4251], ["Ga", 0.5, 0.8333, 0.4251], ["Ga", 0.5, 0.3333, 0.4251], ["Ga", 0.6667, 0.6667, 0.4251], ["Ga", 0.8333, 1.0, 0.4251], ["Ga", 0.6667, 0.1667, 0.4251], ["Ga", 0.8333, 0.5, 0.4251], ["Ga", 0.0, 0.8333, 0.4251], ["Ga", 1.0, 0.3333, 0.4251], ["N", 0.0, 0.5, 0.4117], ["N", 0.1667, 0.8333, 0.4117], ["N", 0.0, 0.0, 0.4117], ["N", 0.1667, 0.3333, 0.4117], ["N", 0.3333, 0.6667, 0.4117], ["N", 0.3333, 0.1667, 0.4117], ["N", 0.5, 0.5, 0.4117], ["N", 0.6667, 0.8333, 0.4117], ["N", 0.5, 0.0, 0.4117], ["N", 0.6667, 0.3333, 0.4117], ["N", 0.8333, 0.6667, 0.4117], ["N", 0.8333, 0.1667, 0.4117], ["Ga", 0.0, 0.5, 0.3707], ["Ga", 0.1667, 0.8333, 0.3707], ["Ga", 0.0, 0.0, 0.3707], ["Ga", 0.1667, 0.3333, 0.3707], ["Ga", 0.3333, 0.6667, 0.3707], ["Ga", 0.3333, 0.1667, 0.3707], ["Ga", 0.5, 0.5, 0.3707], ["Ga", 0.6667, 0.8333, 0.3707], ["Ga", 0.5, 0.0, 0.3707], ["Ga", 0.6667, 0.3333, 0.3707], ["Ga", 0.8333, 0.6667, 0.3707], ["Ga", 0.8333, 0.1667, 0.3707], ["N", 0.1667, 0.6667, 0.3572], ["N", 0.3333, 1.0, 0.3572], ["N", 0.1667, 0.1667, 0.3572], ["N", 0.3333, 0.5, 0.3572], ["N", 0.5, 0.8333, 0.3572], ["N", 0.5, 0.3333, 0.3572], ["N", 0.6667, 0.6667, 0.3572], ["N", 0.8333, 1.0, 0.3572], ["N", 0.6667, 0.1667, 0.3572], ["N", 0.8333, 0.5, 0.3572], ["N", 0.0, 0.8333, 0.3572], ["N", 1.0, 0.3333, 0.3572], ["H", 0.3333, 1.0, 0.3358], ["H", 0.1667, 0.1667, 0.3358], ["H", 0.3333, 0.5, 0.3358], ["H", 0.5, 0.8333, 0.3358], ["H", 0.6667, 0.6667, 0.3358], ["H", 0.6667, 0.1667, 0.3358], ["H", 0.8333, 0.5, 0.3358], ["H", 0.0, 0.8333, 0.3358], ["H", 1.0, 0.3333, 0.3358], ["Ga", 0.0092, 0.5024, 0.0011], ["Ga", 0.1661, 0.8292, 0.0005], ["Ga", 0.9935, 0.9945, 0.996], ["Ga", 0.1715, 0.3378, 0.9985], ["Ga", 0.3354, 0.6718, 0.0002], ["Ga", 0.3325, 0.1651, 0.0067], ["Ga", 0.506, 0.5028, 0.0003], ["Ga", 0.6611, 0.8268, 0.9965], ["Ga", 0.504, 0.998, 0.9987], ["Ga", 0.6728, 0.3288, 0.0003], ["Ga", 0.8365, 0.6645, 0.0023], ["Ga", 0.842, 0.173, 0.9994], ["N", 0.1706, 0.6697, 0.0154], ["N", 0.3355, 0.9988, 0.0127], ["N", 0.1631, 0.1635, 0.0115], ["N", 0.3381, 0.5025, 0.0123], ["N", 0.5039, 0.8354, 0.0137], ["N", 0.5027, 0.3321, 0.0132], ["N", 0.6702, 0.6679, 0.0138], ["N", 0.8313, 0.9984, 0.011], ["N", 0.6697, 0.1631, 0.0134], ["N", 0.8368, 0.4964, 0.0139], ["N", 0.002, 0.8365, 0.0132], ["N", 0.0073, 0.3339, 0.0145], ["Ga", 0.1673, 0.6667, 0.0552], ["Ga", 0.3339, 0.9977, 0.055], ["Ga", 0.1633, 0.1659, 0.0544], ["Ga", 0.3335, 0.5006, 0.0539], ["Ga", 0.5013, 0.8337, 0.0541], ["Ga", 0.5023, 0.3351, 0.0551], ["Ga", 0.6673, 0.6682, 0.0545], ["Ga", 0.8323, 0.9992, 0.0529], ["Ga", 0.6673, 0.1657, 0.0543], ["Ga", 0.8344, 0.4995, 0.0548], ["Ga", 0.0006, 0.8346, 0.0542], ["Ga", 0.0006, 0.3332, 0.0547], ["N", 0.0, 0.5, 0.0679], ["N", 0.1667, 0.8333, 0.0679], ["N", 0.0, 0.0, 0.0679], ["N", 0.1667, 0.3333, 0.0679], ["N", 0.3333, 0.6667, 0.0679], ["N", 0.3333, 0.1667, 0.0679], ["N", 0.5, 0.5, 0.0679], ["N", 0.6667, 0.8333, 0.0679], ["N", 0.5, 0.0, 0.0679], ["N", 0.6667, 0.3333, 0.0679], ["N", 0.8333, 0.6667, 0.0679], ["N", 0.8333, 0.1667, 0.0679], ["Ga", 0.0, 0.5, 0.109], ["Ga", 0.1667, 0.8333, 0.109], ["Ga", 0.0, 0.0, 0.109], ["Ga", 0.1667, 0.3333, 0.109], ["Ga", 0.3333, 0.6667, 0.109], ["Ga", 0.3333, 0.1667, 0.109], ["Ga", 0.5, 0.5, 0.109], ["Ga", 0.6667, 0.8333, 0.109], ["Ga", 0.5, 0.0, 0.109], ["Ga", 0.6667, 0.3333, 0.109], ["Ga", 0.8333, 0.6667, 0.109], ["Ga", 0.8333, 0.1667, 0.109], ["N", 0.1667, 0.6667, 0.1224], ["N", 0.3333, 1.0, 0.1224], ["N", 0.1667, 0.1667, 0.1224], ["N", 0.3333, 0.5, 0.1224], ["N", 0.5, 0.8333, 0.1224], ["N", 0.5, 0.3333, 0.1224], ["N", 0.6667, 0.6667, 0.1224], ["N", 0.8333, 1.0, 0.1224], ["N", 0.6667, 0.1667, 0.1224], ["N", 0.8333, 0.5, 0.1224], ["N", 0.0, 0.8333, 0.1224], ["N", 1.0, 0.3333, 0.1224], ["Ga", 0.1667, 0.6667, 0.1634], ["Ga", 0.3333, 1.0, 0.1634], ["Ga", 0.1667, 0.1667, 0.1634], ["Ga", 0.3333, 0.5, 0.1634], ["Ga", 0.5, 0.8333, 0.1634], ["Ga", 0.5, 0.3333, 0.1634], ["Ga", 0.6667, 0.6667, 0.1634], ["Ga", 0.8333, 1.0, 0.1634], ["Ga", 0.6667, 0.1667, 0.1634], ["Ga", 0.8333, 0.5, 0.1634], ["Ga", 0.0, 0.8333, 0.1634], ["Ga", 1.0, 0.3333, 0.1634], ["N", 0.0, 0.5, 0.1769], ["N", 0.1667, 0.8333, 0.1769], ["N", 0.0, 0.0, 0.1769], ["N", 0.1667, 0.3333, 0.1769], ["N", 0.3333, 0.6667, 0.1769], ["N", 0.3333, 0.1667, 0.1769], ["N", 0.5, 0.5, 0.1769], ["N", 0.6667, 0.8333, 0.1769], ["N", 0.5, 0.0, 0.1769], ["N", 0.6667, 0.3333, 0.1769], ["N", 0.8333, 0.6667, 0.1769], ["N", 0.8333, 0.1667, 0.1769], ["Ga", 0.0, 0.5, 0.2179], ["Ga", 0.1667, 0.8333, 0.2179], ["Ga", 0.0, 0.0, 0.2179], ["Ga", 0.1667, 0.3333, 0.2179], ["Ga", 0.3333, 0.6667, 0.2179], ["Ga", 0.3333, 0.1667, 0.2179], ["Ga", 0.5, 0.5, 0.2179], ["Ga", 0.6667, 0.8333, 0.2179], ["Ga", 0.5, 0.0, 0.2179], ["Ga", 0.6667, 0.3333, 0.2179], ["Ga", 0.8333, 0.6667, 0.2179], ["Ga", 0.8333, 0.1667, 0.2179], ["N", 0.1667, 0.6667, 0.2314], ["N", 0.3333, 1.0, 0.2314], ["N", 0.1667, 0.1667, 0.2314], ["N", 0.3333, 0.5, 0.2314], ["N", 0.5, 0.8333, 0.2314], ["N", 0.5, 0.3333, 0.2314], ["N", 0.6667, 0.6667, 0.2314], ["N", 0.8333, 1.0, 0.2314], ["N", 0.6667, 0.1667, 0.2314], ["N", 0.8333, 0.5, 0.2314], ["N", 0.0, 0.8333, 0.2314], ["N", 1.0, 0.3333, 0.2314], ["H", 0.3333, 1.0, 0.2528], ["H", 0.1667, 0.1667, 0.2528], ["H", 0.3333, 0.5, 0.2528], ["H", 0.5, 0.8333, 0.2528], ["H", 0.6667, 0.6667, 0.2528], ["H", 0.6667, 0.1667, 0.2528], ["H", 0.8333, 0.5, 0.2528], ["H", 0.0, 0.8333, 0.2528], ["H", 1.0, 0.3333, 0.2528], ["O", 0.4786, 0.2213, 0.7764], ["O", 0.7289, 0.2033, 0.915], ["N", 0.1779, 0.8389, 0.6297], ["O", 0.2461, 0.8095, 0.7197], ["Be", 0.3136, 0.7789, 0.9047], ["Be", 0.4086, 0.3169, 0.7926], ["Ga", 0.9977, 0.5393, 0.8559], ["N", 0.43, 0.6235, 0.7736], ["Be", 0.0252, 0.3728, 0.9493], ["Ga", 0.4255, 0.9336, 0.704], ["Ga", 0.8612, 0.6455, 0.7611], ["Ga", 0.1363, 0.861, 0.8772], ["O", 0.9944, 0.392, 0.9171], ["O", 0.5047, 0.0095, 0.9593], ["N", 0.9904, 0.7168, 0.8552], ["Ga", 0.8337, 0.3299, 0.6412], ["N", 0.3713, 0.1992, 0.9296], ["O", 0.83, 0.4473, 0.7638], ["Ga", 0.3808, 0.1841, 0.8892], ["O", 0.6726, 0.6011, 0.758], ["N", 0.188, 0.9693, 0.7786], ["O", 0.9709, 0.0037, 0.6294], ["Ga", 0.8078, 0.8457, 0.6396], ["Be", 0.4821, 0.8178, 0.9466], ["Ga", 0.2193, 0.6237, 0.7118], ["Ga", 0.0815, 0.3105, 0.8743], ["O", 0.3553, 0.0241, 0.6802], ["Be", 0.5305, 0.856, 0.6365], ["O", 0.3403, 0.7161, 0.9631], ["O", 0.8194, 0.1146, 0.8151], ["Be", 0.3, 0.6252, 0.6566], ["O", 0.9656, 0.4271, 0.8205], ["O", 0.5359, 0.5079, 0.9617], ["Ga", 0.848, 0.6374, 0.887], ["O", 0.9334, 0.6384, 0.677], ["Ga", 0.7446, 0.0709, 0.8938], ["O", 0.4349, 0.6579, 0.8632], ["Ga", 0.2774, 0.4471, 0.7579], ["O", 0.3847, 0.6919, 0.6281], ["N", 0.8902, 0.6506, 0.7991], ["Ga", 0.3383, 0.0004, 0.6417], ["N", 0.825, 0.1633, 0.6281], ["Ga", 0.6906, 0.4893, 0.9482], ["N", 0.9168, 0.2346, 0.736], ["Ga", 0.7448, 0.0765, 0.735], ["O", 0.656, 0.9476, 0.7654], ["O", 0.3275, 0.7867, 0.7757], ["N", 0.3162, 0.0915, 0.7327], ["O", 0.6973, 0.6714, 0.8707], ["N", 0.3992, 0.1871, 0.6289], ["Ga", 0.1742, 0.8936, 0.7418], ["N", 0.1441, 0.5119, 0.8712], ["Be", 0.2945, 0.1429, 0.7638], ["O", 0.0287, 0.5589, 0.7225], ["O", 0.5976, 0.9261, 0.6664], ["Be", 0.4564, 0.6814, 0.897], ["O", 0.4877, 0.5821, 0.9133], ["N", 0.5026, 0.3791, 0.874], ["Ga", 0.6222, 0.8116, 0.6938], ["Be", 0.5513, 0.6364, 0.9436], ["O", 0.6112, 0.4265, 0.667], ["O", 0.2943, 0.292, 0.7697], ["N", 0.6733, 0.3185, 0.9599], ["N", 0.9568, 0.9546, 0.9556], ["O", 0.383, 0.56, 0.6679], ["N", 0.215, 0.0494, 0.8721], ["Ga", 0.9319, 0.9334, 0.7294], ["Be", 0.1123, 0.529, 0.9042], ["O", 0.3493, 0.3032, 0.6824], ["O", 0.9968, 0.789, 0.9079], ["Be", 0.7679, 0.2501, 0.9459], ["O", 0.4578, 0.8038, 0.9133], ["O", 0.1198, 0.4568, 0.774], ["O", 0.0772, 0.0904, 0.7085], ["Be", 0.0482, 0.9713, 0.7884], ["Be", 0.1104, 0.4837, 0.8054], ["O", 0.2485, 0.5977, 0.8192], ["N", 0.1366, 0.2343, 0.905], ["N", 0.6962, 0.3009, 0.8254], ["Ga", 0.9633, 0.4108, 0.7488], ["O", 0.9305, 0.9664, 0.7692], ["Ga", 0.516, 0.1726, 0.8125], ["Be", 0.8438, 0.2663, 0.8297], ["Be", 0.3311, 0.6664, 0.7924], ["Ga", 0.263, 0.127, 0.6991], ["Ga", 0.9942, 0.1805, 0.6427], ["O", 0.8243, 0.6913, 0.6273], ["N", 0.8335, 0.4513, 0.8791], ["Ga", 0.8163, 0.4592, 0.8034], ["O", 0.1982, 0.6467, 0.6727], ["O", 0.7064, 0.3761, 0.6231], ["Be", 0.5814, 0.5395, 0.8931], ["N", 0.6262, 0.8007, 0.9567], ["O", 0.1711, 0.3344, 0.9593], ["O", 0.6661, 0.2148, 0.662], ["Ga", 0.6291, 0.7749, 0.8521], ["Be", 0.3702, 0.4906, 0.6977], ["Ga", 0.0076, 0.0861, 0.9254], ["O", 0.5785, 0.0815, 0.7252], ["O", 0.8789, 0.2317, 0.9618], ["Ga", 0.278, 0.3029, 0.9327], ["Ga", 0.501, 0.1649, 0.9464], ["O", 0.4739, 0.4877, 0.6247], ["Ga", 0.4023, 0.3815, 0.8431], ["Be", 0.2819, 0.5976, 0.8513], ["O", 0.3577, 0.2123, 0.8207], ["O", 0.1776, 0.2997, 0.6273], ["Ga", 0.0765, 0.6768, 0.6504], ["N", 0.4385, 0.9859, 0.8211], ["Be", 0.5226, 0.4037, 0.6942], ["Ga", 0.9965, 0.8056, 0.9461], ["Be", 0.596, 0.2977, 0.6474], ["Ga", 0.176, 0.1113, 0.8401], ["Ga", 0.2931, 0.9055, 0.7974], ["Ga", 0.3458, 0.3144, 0.6426], ["N", 0.715, 0.7871, 0.815], ["N", 0.2321, 0.4505, 0.7188], ["N", 0.9704, 0.7773, 0.7311], ["O", 0.202, 0.2963, 0.8448], ["Ga", 0.4827, 0.7925, 0.7534], ["O", 0.1817, 0.6682, 0.9189], ["Ga", 0.5152, 0.1987, 0.7382], ["Be", 0.9794, 0.6582, 0.7092], ["O", 0.6459, 0.8207, 0.6229], ["Be", 0.1815, 0.6702, 0.952], ["O", 0.993, 0.5033, 0.6293], ["O", 0.8194, 0.9873, 0.9158], ["O", 0.7323, 0.7511, 0.673], ["O", 0.5078, 0.986, 0.6263], ["Be", 0.6576, 0.0793, 0.6493], ["N", 0.6439, 0.9529, 0.8624], ["O", 0.5201, 0.5379, 0.7088], ["O", 0.5798, 0.3684, 0.7224], ["Be", 0.8588, 0.3345, 0.8978], ["O", 0.7021, 0.5516, 0.9134], ["O", 0.5259, 0.1461, 0.8757], ["N", 0.8806, 0.2149, 0.8659], ["O", 0.843, 0.6495, 0.9635], ["Be", 0.588, 0.506, 0.7335], ["O", 0.0202, 0.9734, 0.8205], ["O", 0.4978, 0.4605, 0.8094], ["Be", 0.4547, 0.5984, 0.6391], ["Ga", 0.897, 0.7697, 0.8269], ["O", 0.3038, 0.8474, 0.8776], ["N", 0.4579, 0.7801, 0.7138], ["Ga", 0.0584, 0.2658, 0.71], ["Ga", 0.4739, 0.9696, 0.859], ["O", 0.0665, 0.5158, 0.9648], ["Be", 0.78, 0.8994, 0.9436], ["Ga", 0.7839, 0.9603, 0.7933], ["Ga", 0.7605, 0.5979, 0.6621], ["O", 0.0056, 0.2703, 0.6744], ["Ga", 0.6526, 0.3367, 0.8637], ["Be", 0.7852, 0.075, 0.8462], ["O", 0.145, 0.7988, 0.9622], ["Ga", 0.5896, 0.6306, 0.7908], ["O", 0.7762, 0.9398, 0.7157]]}, "structure_after_r2scan": {"lattice_angstrom": [[9.567, 5.524, 0.0], [-9.567, 5.524, 0.0], [0.0, 0.0, 47.67]], "sites_fractional": [["Ga", 0.9977, 0.4998, 0.5899], ["Ga", 0.163, 0.8324, 0.591], ["Ga", 0.9976, 0.9997, 0.5897], ["Ga", 0.1659, 0.3288, 0.5888], ["Ga", 0.3333, 0.6693, 0.5884], ["Ga", 0.3425, 0.1673, 0.5903], ["Ga", 0.496, 0.4976, 0.5872], ["Ga", 0.6623, 0.8324, 0.5842], ["Ga", 0.499, 0.0009, 0.5874], ["Ga", 0.6674, 0.3381, 0.5869], ["Ga", 0.8284, 0.6649, 0.5891], ["Ga", 0.8258, 0.1627, 0.5891], ["N", 0.1648, 0.6653, 0.5764], ["N", 0.3304, 0.9974, 0.5754], ["N", 0.1687, 0.1625, 0.5763], ["N", 0.3284, 0.4998, 0.5753], ["N", 0.4953, 0.8332, 0.5736], ["N", 0.4998, 0.3351, 0.5741], ["N", 0.6627, 0.6632, 0.5744], ["N", 0.8334, 0.0005, 0.5744], ["N", 0.6636, 0.168, 0.5744], ["N", 0.8369, 0.5051, 0.5747], ["N", 0.9959, 0.8329, 0.5763], ["N", 0.999, 0.3324, 0.5764], ["Ga", 0.1661, 0.6666, 0.5349], ["Ga", 0.3325, 0.9997, 0.5346], ["Ga", 0.1672, 0.1655, 0.5348], ["Ga", 0.3322, 0.5, 0.5341], ["Ga", 0.4985, 0.8334, 0.5332], ["Ga", 0.4996, 0.333, 0.5337], ["Ga", 0.6666, 0.6654, 0.5336], ["Ga", 0.8347, 0.0012, 0.5338], ["Ga", 0.6663, 0.1667, 0.5339], ["Ga", 0.8345, 0.5013, 0.534], ["Ga", 0.9997, 0.8336, 0.5349], ["Ga", 0.0001, 0.3337, 0.5349], ["N", 0.0, 0.5, 0.5207], ["N", 0.1667, 0.8333, 0.5207], ["N", 0.0, 0.0, 0.5207], ["N", 0.1667, 0.3333, 0.5207], ["N", 0.3333, 0.6667, 0.5207], ["N", 0.3333, 0.1667, 0.5207], ["N", 0.5, 0.5, 0.5207], ["N", 0.6667, 0.8333, 0.5207], ["N", 0.5, 0.0, 0.5207], ["N", 0.6667, 0.3333, 0.5207], ["N", 0.8333, 0.6667, 0.5207], ["N", 0.8333, 0.1667, 0.5207], ["Ga", 0.0, 0.5, 0.4796], ["Ga", 0.1667, 0.8333, 0.4796], ["Ga", 0.0, 0.0, 0.4796], ["Ga", 0.1667, 0.3333, 0.4796], ["Ga", 0.3333, 0.6667, 0.4796], ["Ga", 0.3333, 0.1667, 0.4796], ["Ga", 0.5, 0.5, 0.4796], ["Ga", 0.6667, 0.8333, 0.4796], ["Ga", 0.5, 0.0, 0.4796], ["Ga", 0.6667, 0.3333, 0.4796], ["Ga", 0.8333, 0.6667, 0.4796], ["Ga", 0.8333, 0.1667, 0.4796], ["N", 0.1667, 0.6667, 0.4662], ["N", 0.3333, 1.0, 0.4662], ["N", 0.1667, 0.1667, 0.4662], ["N", 0.3333, 0.5, 0.4662], ["N", 0.5, 0.8333, 0.4662], ["N", 0.5, 0.3333, 0.4662], ["N", 0.6667, 0.6667, 0.4662], ["N", 0.8333, 1.0, 0.4662], ["N", 0.6667, 0.1667, 0.4662], ["N", 0.8333, 0.5, 0.4662], ["N", 0.0, 0.8333, 0.4662], ["N", 1.0, 0.3333, 0.4662], ["Ga", 0.1667, 0.6667, 0.4251], ["Ga", 0.3333, 1.0, 0.4251], ["Ga", 0.1667, 0.1667, 0.4251], ["Ga", 0.3333, 0.5, 0.4251], ["Ga", 0.5, 0.8333, 0.4251], ["Ga", 0.5, 0.3333, 0.4251], ["Ga", 0.6667, 0.6667, 0.4251], ["Ga", 0.8333, 1.0, 0.4251], ["Ga", 0.6667, 0.1667, 0.4251], ["Ga", 0.8333, 0.5, 0.4251], ["Ga", 0.0, 0.8333, 0.4251], ["Ga", 1.0, 0.3333, 0.4251], ["N", 0.0, 0.5, 0.4117], ["N", 0.1667, 0.8333, 0.4117], ["N", 0.0, 0.0, 0.4117], ["N", 0.1667, 0.3333, 0.4117], ["N", 0.3333, 0.6667, 0.4117], ["N", 0.3333, 0.1667, 0.4117], ["N", 0.5, 0.5, 0.4117], ["N", 0.6667, 0.8333, 0.4117], ["N", 0.5, 0.0, 0.4117], ["N", 0.6667, 0.3333, 0.4117], ["N", 0.8333, 0.6667, 0.4117], ["N", 0.8333, 0.1667, 0.4117], ["Ga", 0.0, 0.5, 0.3707], ["Ga", 0.1667, 0.8333, 0.3707], ["Ga", 0.0, 0.0, 0.3707], ["Ga", 0.1667, 0.3333, 0.3707], ["Ga", 0.3333, 0.6667, 0.3707], ["Ga", 0.3333, 0.1667, 0.3707], ["Ga", 0.5, 0.5, 0.3707], ["Ga", 0.6667, 0.8333, 0.3707], ["Ga", 0.5, 0.0, 0.3707], ["Ga", 0.6667, 0.3333, 0.3707], ["Ga", 0.8333, 0.6667, 0.3707], ["Ga", 0.8333, 0.1667, 0.3707], ["N", 0.1667, 0.6667, 0.3572], ["N", 0.3333, 1.0, 0.3572], ["N", 0.1667, 0.1667, 0.3572], ["N", 0.3333, 0.5, 0.3572], ["N", 0.5, 0.8333, 0.3572], ["N", 0.5, 0.3333, 0.3572], ["N", 0.6667, 0.6667, 0.3572], ["N", 0.8333, 1.0, 0.3572], ["N", 0.6667, 0.1667, 0.3572], ["N", 0.8333, 0.5, 0.3572], ["N", 0.0, 0.8333, 0.3572], ["N", 1.0, 0.3333, 0.3572], ["H", 0.3333, 1.0, 0.3358], ["H", 0.1667, 0.1667, 0.3358], ["H", 0.3333, 0.5, 0.3358], ["H", 0.5, 0.8333, 0.3358], ["H", 0.6667, 0.6667, 0.3358], ["H", 0.6667, 0.1667, 0.3358], ["H", 0.8333, 0.5, 0.3358], ["H", 0.0, 0.8333, 0.3358], ["H", 1.0, 0.3333, 0.3358], ["Ga", 0.0076, 0.5022, 0.0021], ["Ga", 0.165, 0.8302, 0.0006], ["Ga", 0.9926, 0.9957, 0.9963], ["Ga", 0.1712, 0.3391, 0.9988], ["Ga", 0.3338, 0.6723, 0.0006], ["Ga", 0.3335, 0.1664, 0.0046], ["Ga", 0.5041, 0.5023, 0.0015], ["Ga", 0.6582, 0.8254, 0.9962], ["Ga", 0.5027, 0.9989, 0.9974], ["Ga", 0.674, 0.3304, 0.9995], ["Ga", 0.8354, 0.6656, 0.0026], ["Ga", 0.8403, 0.1726, 0.9991], ["N", 0.1696, 0.6708, 0.0158], ["N", 0.335, 0.9998, 0.0123], ["N", 0.1641, 0.1648, 0.0114], ["N", 0.3371, 0.5036, 0.013], ["N", 0.5029, 0.8369, 0.0135], ["N", 0.5032, 0.3321, 0.0132], ["N", 0.6692, 0.6686, 0.0142], ["N", 0.8293, 0.998, 0.0111], ["N", 0.6686, 0.1635, 0.013], ["N", 0.8365, 0.498, 0.0142], ["N", 0.0011, 0.8374, 0.0135], ["N", 0.0058, 0.3333, 0.0148], ["Ga", 0.1672, 0.6671, 0.0553], ["Ga", 0.3341, 0.9984, 0.0543], ["Ga", 0.1641, 0.166, 0.0539], ["Ga", 0.3332, 0.5008, 0.0541], ["Ga", 0.5014, 0.8343, 0.0538], ["Ga", 0.5019, 0.3343, 0.0548], ["Ga", 0.6672, 0.6685, 0.0546], ["Ga", 0.8318, 0.9991, 0.0527], ["Ga", 0.6671, 0.1656, 0.0538], ["Ga", 0.834, 0.4995, 0.0548], ["Ga", 0.0004, 0.8347, 0.0542], ["Ga", 0.0004, 0.3329, 0.0547], ["N", 0.0, 0.5, 0.0679], ["N", 0.1667, 0.8333, 0.0679], ["N", 0.0, 0.0, 0.0679], ["N", 0.1667, 0.3333, 0.0679], ["N", 0.3333, 0.6667, 0.0679], ["N", 0.3333, 0.1667, 0.0679], ["N", 0.5, 0.5, 0.0679], ["N", 0.6667, 0.8333, 0.0679], ["N", 0.5, 0.0, 0.0679], ["N", 0.6667, 0.3333, 0.0679], ["N", 0.8333, 0.6667, 0.0679], ["N", 0.8333, 0.1667, 0.0679], ["Ga", 0.0, 0.5, 0.109], ["Ga", 0.1667, 0.8333, 0.109], ["Ga", 0.0, 0.0, 0.109], ["Ga", 0.1667, 0.3333, 0.109], ["Ga", 0.3333, 0.6667, 0.109], ["Ga", 0.3333, 0.1667, 0.109], ["Ga", 0.5, 0.5, 0.109], ["Ga", 0.6667, 0.8333, 0.109], ["Ga", 0.5, 0.0, 0.109], ["Ga", 0.6667, 0.3333, 0.109], ["Ga", 0.8333, 0.6667, 0.109], ["Ga", 0.8333, 0.1667, 0.109], ["N", 0.1667, 0.6667, 0.1224], ["N", 0.3333, 1.0, 0.1224], ["N", 0.1667, 0.1667, 0.1224], ["N", 0.3333, 0.5, 0.1224], ["N", 0.5, 0.8333, 0.1224], ["N", 0.5, 0.3333, 0.1224], ["N", 0.6667, 0.6667, 0.1224], ["N", 0.8333, 1.0, 0.1224], ["N", 0.6667, 0.1667, 0.1224], ["N", 0.8333, 0.5, 0.1224], ["N", 0.0, 0.8333, 0.1224], ["N", 1.0, 0.3333, 0.1224], ["Ga", 0.1667, 0.6667, 0.1634], ["Ga", 0.3333, 1.0, 0.1634], ["Ga", 0.1667, 0.1667, 0.1634], ["Ga", 0.3333, 0.5, 0.1634], ["Ga", 0.5, 0.8333, 0.1634], ["Ga", 0.5, 0.3333, 0.1634], ["Ga", 0.6667, 0.6667, 0.1634], ["Ga", 0.8333, 1.0, 0.1634], ["Ga", 0.6667, 0.1667, 0.1634], ["Ga", 0.8333, 0.5, 0.1634], ["Ga", 0.0, 0.8333, 0.1634], ["Ga", 1.0, 0.3333, 0.1634], ["N", 0.0, 0.5, 0.1769], ["N", 0.1667, 0.8333, 0.1769], ["N", 0.0, 0.0, 0.1769], ["N", 0.1667, 0.3333, 0.1769], ["N", 0.3333, 0.6667, 0.1769], ["N", 0.3333, 0.1667, 0.1769], ["N", 0.5, 0.5, 0.1769], ["N", 0.6667, 0.8333, 0.1769], ["N", 0.5, 0.0, 0.1769], ["N", 0.6667, 0.3333, 0.1769], ["N", 0.8333, 0.6667, 0.1769], ["N", 0.8333, 0.1667, 0.1769], ["Ga", 0.0, 0.5, 0.2179], ["Ga", 0.1667, 0.8333, 0.2179], ["Ga", 0.0, 0.0, 0.2179], ["Ga", 0.1667, 0.3333, 0.2179], ["Ga", 0.3333, 0.6667, 0.2179], ["Ga", 0.3333, 0.1667, 0.2179], ["Ga", 0.5, 0.5, 0.2179], ["Ga", 0.6667, 0.8333, 0.2179], ["Ga", 0.5, 0.0, 0.2179], ["Ga", 0.6667, 0.3333, 0.2179], ["Ga", 0.8333, 0.6667, 0.2179], ["Ga", 0.8333, 0.1667, 0.2179], ["N", 0.1667, 0.6667, 0.2314], ["N", 0.3333, 1.0, 0.2314], ["N", 0.1667, 0.1667, 0.2314], ["N", 0.3333, 0.5, 0.2314], ["N", 0.5, 0.8333, 0.2314], ["N", 0.5, 0.3333, 0.2314], ["N", 0.6667, 0.6667, 0.2314], ["N", 0.8333, 1.0, 0.2314], ["N", 0.6667, 0.1667, 0.2314], ["N", 0.8333, 0.5, 0.2314], ["N", 0.0, 0.8333, 0.2314], ["N", 1.0, 0.3333, 0.2314], ["H", 0.3333, 1.0, 0.2528], ["H", 0.1667, 0.1667, 0.2528], ["H", 0.3333, 0.5, 0.2528], ["H", 0.5, 0.8333, 0.2528], ["H", 0.6667, 0.6667, 0.2528], ["H", 0.6667, 0.1667, 0.2528], ["H", 0.8333, 0.5, 0.2528], ["H", 0.0, 0.8333, 0.2528], ["H", 1.0, 0.3333, 0.2528], ["O", 0.4474, 0.2117, 0.7781], ["O", 0.6945, 0.1886, 0.9171], ["N", 0.1685, 0.8353, 0.6301], ["O", 0.2189, 0.7987, 0.7227], ["Be", 0.293, 0.7686, 0.9059], ["Be", 0.3787, 0.3081, 0.7943], ["Ga", 0.9654, 0.5313, 0.8568], ["N", 0.4013, 0.6143, 0.7752], ["Be", 0.0304, 0.3692, 0.9517], ["Ga", 0.3958, 0.925, 0.7073], ["Ga", 0.8322, 0.6379, 0.762], ["Ga", 0.1106, 0.8538, 0.8785], ["O", 0.9466, 0.384, 0.9206], ["O", 0.5005, 0.004, 0.9582], ["N", 0.9606, 0.7104, 0.8564], ["Ga", 0.8231, 0.3262, 0.6427], ["N", 0.3787, 0.2108, 0.9312], ["O", 0.8023, 0.4402, 0.7647], ["Ga", 0.3539, 0.1749, 0.8915], ["O", 0.6435, 0.5932, 0.7591], ["N", 0.1598, 0.9608, 0.7804], ["O", 0.9603, 0.0003, 0.6304], ["Ga", 0.7946, 0.8427, 0.6407], ["Be", 0.4736, 0.8197, 0.9469], ["Ga", 0.1922, 0.6151, 0.7131], ["Ga", 0.0572, 0.3045, 0.8754], ["O", 0.3299, 0.0119, 0.6817], ["Be", 0.5231, 0.8531, 0.6366], ["O", 0.3335, 0.7157, 0.9638], ["O", 0.7916, 0.1084, 0.8176], ["Be", 0.285, 0.6266, 0.6578], ["O", 0.9344, 0.4182, 0.8215], ["O", 0.5272, 0.5047, 0.9631], ["Ga", 0.8202, 0.631, 0.8881], ["O", 0.9163, 0.6373, 0.6775], ["Ga", 0.7188, 0.0565, 0.8966], ["O", 0.4007, 0.6384, 0.8652], ["Ga", 0.2491, 0.4382, 0.7595], ["O", 0.3748, 0.6878, 0.6289], ["N", 0.8619, 0.6444, 0.8001], ["Ga", 0.3278, 0.9957, 0.6431], ["N", 0.815, 0.1618, 0.6284], ["Ga", 0.6838, 0.49, 0.9492], ["N", 0.8898, 0.2279, 0.7366], ["Ga", 0.7189, 0.0675, 0.7369], ["O", 0.6299, 0.9388, 0.7672], ["O", 0.3024, 0.779, 0.7774], ["N", 0.289, 0.0809, 0.7343], ["O", 0.6623, 0.6631, 0.8734], ["N", 0.3911, 0.1822, 0.6298], ["Ga", 0.1441, 0.8841, 0.7438], ["N", 0.1085, 0.5027, 0.8732], ["Be", 0.2672, 0.1339, 0.7657], ["O", 0.0004, 0.5488, 0.7226], ["O", 0.5875, 0.9206, 0.6663], ["Be", 0.4199, 0.6556, 0.8989], ["O", 0.4414, 0.5479, 0.9166], ["N", 0.4735, 0.3714, 0.8753], ["Ga", 0.6016, 0.8079, 0.6949], ["Be", 0.5386, 0.6287, 0.9447], ["O", 0.5933, 0.4192, 0.6683], ["O", 0.2647, 0.2822, 0.7713], ["N", 0.6863, 0.3287, 0.9596], ["N", 0.9546, 0.9585, 0.9561], ["O", 0.3565, 0.5492, 0.6688], ["N", 0.1822, 0.0433, 0.8752], ["Ga", 0.9076, 0.9274, 0.7311], ["Be", 0.0727, 0.5176, 0.9064], ["O", 0.329, 0.291, 0.683], ["O", 0.9768, 0.7746, 0.9091], ["Be", 0.8018, 0.2829, 0.9428], ["O", 0.438, 0.7885, 0.9137], ["O", 0.091, 0.4497, 0.7752], ["O", 0.0529, 0.0849, 0.7096], ["Be", 0.021, 0.9651, 0.7903], ["Be", 0.0797, 0.4747, 0.8067], ["O", 0.2176, 0.5883, 0.8209], ["N", 0.13, 0.2536, 0.9074], ["N", 0.6665, 0.2924, 0.8261], ["Ga", 0.9352, 0.4035, 0.7497], ["O", 0.9038, 0.9596, 0.7709], ["Ga", 0.4841, 0.1636, 0.8146], ["Be", 0.8097, 0.2585, 0.8297], ["Be", 0.3012, 0.6563, 0.794], ["Ga", 0.2378, 0.1182, 0.7008], ["Ga", 0.9824, 0.1781, 0.6434], ["O", 0.8107, 0.6881, 0.6279], ["N", 0.801, 0.4426, 0.88], ["Ga", 0.7856, 0.4523, 0.8042], ["O", 0.1843, 0.65, 0.6739], ["O", 0.6961, 0.3736, 0.6243], ["Be", 0.5537, 0.5264, 0.8942], ["N", 0.6192, 0.7962, 0.9562], ["O", 0.1734, 0.3432, 0.9599], ["O", 0.6529, 0.2091, 0.6628], ["Ga", 0.5965, 0.7649, 0.854], ["Be", 0.3473, 0.4896, 0.6993], ["Ga", 0.0069, 0.1005, 0.9276], ["O", 0.5511, 0.0726, 0.7279], ["O", 0.8834, 0.2282, 0.9618], ["Ga", 0.2957, 0.336, 0.931], ["Ga", 0.5274, 0.1722, 0.9411], ["O", 0.4586, 0.4808, 0.6257], ["Ga", 0.3731, 0.3753, 0.8446], ["Be", 0.2478, 0.5852, 0.8532], ["O", 0.328, 0.2039, 0.8225], ["O", 0.1661, 0.2931, 0.6278], ["Ga", 0.0606, 0.6746, 0.6512], ["N", 0.4082, 0.9774, 0.8234], ["Be", 0.499, 0.3949, 0.6951], ["Ga", 0.9896, 0.8065, 0.9467], ["Be", 0.5829, 0.2924, 0.6483], ["Ga", 0.1482, 0.1036, 0.8422], ["Ga", 0.2661, 0.8971, 0.7989], ["Ga", 0.3327, 0.3051, 0.6436], ["N", 0.6859, 0.7785, 0.817], ["N", 0.2075, 0.4443, 0.7201], ["N", 0.9433, 0.7692, 0.7321], ["O", 0.1725, 0.2894, 0.8457], ["Ga", 0.4565, 0.7835, 0.7549], ["O", 0.164, 0.6555, 0.9204], ["Ga", 0.4884, 0.1915, 0.7404], ["Be", 0.9567, 0.6534, 0.7101], ["O", 0.6413, 0.827, 0.6224], ["Be", 0.1735, 0.6662, 0.9533], ["O", 0.983, 0.501, 0.6301], ["O", 0.8159, 0.9933, 0.9171], ["O", 0.7112, 0.7444, 0.6735], ["O", 0.4976, 0.9821, 0.6267], ["Be", 0.6434, 0.073, 0.6502], ["N", 0.618, 0.9449, 0.8645], ["O", 0.4959, 0.53, 0.7093], ["O", 0.5515, 0.3592, 0.7239], ["Be", 0.8257, 0.3183, 0.8956], ["O", 0.6772, 0.5538, 0.9153], ["O", 0.4988, 0.1388, 0.877], ["N", 0.851, 0.2094, 0.8694], ["O", 0.8351, 0.6531, 0.9639], ["Be", 0.5609, 0.4978, 0.7346], ["O", 0.9916, 0.9675, 0.8222], ["O", 0.4699, 0.452, 0.8108], ["Be", 0.4275, 0.5824, 0.6404], ["Ga", 0.8683, 0.7631, 0.828], ["O", 0.2793, 0.8417, 0.8799], ["N", 0.436, 0.7748, 0.7148], ["Ga", 0.0335, 0.2596, 0.7111], ["Ga", 0.4484, 0.9628, 0.861], ["O", 0.0645, 0.5125, 0.9661], ["Be", 0.7758, 0.8992, 0.9438], ["Ga", 0.7565, 0.9526, 0.7956], ["Ga", 0.7412, 0.5922, 0.6627], ["O", 0.9876, 0.2679, 0.6748], ["Ga", 0.6211, 0.3295, 0.8644], ["Be", 0.7583, 0.0717, 0.8488], ["O", 0.1363, 0.7951, 0.9627], ["Ga", 0.5623, 0.6223, 0.7923], ["O", 0.7522, 0.9327, 0.7173]]}, "definitions": "The barrier for holes is the channel's valence edge less the insulator's, and that for electrons is the insulator's conduction edge less the channel's. By our own rule, the glass's valence edge passes over one filled level for every 20 anions, which in oxides usually puts it 0.2 to 0.7 eV under the highest, and with nitrogen can put it further. Its conduction edge passes over up to as many empty levels that are spread over fewer than ten atoms.", "run_times": ["r²SCAN and HSE06 on the channel's crystal (4 atoms): 11 s on 16 vCPUs (Intel Xeon).", "melt, quench and vibrations of the glass with PET-MAD, 6 runs (139 atoms): 2,991 to 3,067 s each on 4 vCPUs (AMD EPYC).", "r²SCAN relaxation of the glass in the DFT code, 6 runs (139 atoms): 211 to 377 s each on 16 vCPUs (AMD EPYC, Intel Xeon).", "levels of the glass in the DFT code, once with HSE06 and twice with dielectric-dependent PBE0, 6 runs (139 atoms): 405 to 695 s each on 16 vCPUs (AMD EPYC, Intel Xeon).", "melt and quench of the insulator on the channel with PET-MAD, 10 runs (325 atoms): 793 to 2,318 s each on 16 vCPUs (AMD EPYC, Intel Xeon).", "r²SCAN relaxation of the stack in the DFT code, 10 runs (415 atoms): 409 to 897 s each on 16 vCPUs (AMD EPYC, Intel Xeon)."]}